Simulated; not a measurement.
{"step": "Hf(HN(CH3)2)(N(CH3)2)N* → Hf(N(CH3)2)N* + HN(CH3)2*", "face": "HfN(100)", "about": "Part of a network of reactions for the thermal atomic layer deposition of HfN on itself. The slab was cut from the crystal at rev-vdW-DF2's lattice (a = 4.529 Å), and is 6.9 Å thick, with its lowest 50% of atoms held and Hf and N outermost. In rev-vdW-DF2 it had the lowest surface energy of 6 endings with the film's own formula, of 6 low-index faces that aren't polar, each in its smallest cell. In rev-vdW-DF2's tests of this slab with Cl, CO and an adatom, a finer k-mesh than the energies' moved an energy of adsorption by up to 0.02 eV (1.1%), a wider cell (where the site was the same) by 0.01 eV (0.6%), and more held layers by 0.07 eV (3.0%), where the percentages are of those energies' mean size. Its low work function can bring the program's warning of density in the vacuum, but 7.5 Å more vacuum moved the energies of NH₃, NH₂ and Br by at most 0.001 eV (0.1% of their binding). Vibrations are taken on a rigid slab, so by the reduced mass the stretch of a bond to one of its N, other than H's, can be a quarter or more too low.", "method": "Plane-wave PAW DFT in our DFT code. rev-vdW-DF2 made the structures and vibrations, from starts that learned potentials proposed, and r²SCAN+rVV10, optB88-vdW and RPBE are single points on those structures. optB88-vdW is close kin to rev-vdW-DF2, so their agreement shows little, and RPBE has no dispersion, so it binds large fragments too weakly. A star marks what is adsorbed. Each fragment is alone in its cell on a clean face, where a film that grows is crowded and rough. Energies are electronic, with no zero-point energy unless they say so. The slab is Hf40N40, with its lowest 40 atoms held, in a cell of 1.03 nm² by 27.5 Å, with a dipole correction. Its k-mesh is 2×2 shifted for structures and 3×3 for energies, which are extrapolated from a Gaussian smearing of 0.2 eV. Each energy had a search for lower electronic states. rev-vdW-DF2's also tested for a magnet, and the other methods have spin only where it found one. Wavenumbers are with the slab held still, so by the reduced mass the stretch of a bond to one of its atoms is too low, by up to about half where that atom is much the lighter. Reactants and products are each at their lowest found, and apart, from runs that aren't among those timed here. Atoms count as bonded within 1.22 times the sum of their covalent radii plus 0.1 Å, and hollows of different stacking aren't told apart.", "search": "The learned potential PET-MAD began 18 scans and 40 guesses with the bonds half made, and refined the lowest, which it also tried at 24 other places. Another learned potential climbed from 32 copies of the lowest tops. DFT tried 1 of the lowest paths, and a lower one may exist. Moves between sites and conformers are taken to be faster than the step. One calculator jumped between all these structures, which is the likely cause of any warning on its trajectory's energy.", "known_errors": ["Against 15 barriers of small molecules on Ru, Rh, Ir and NiAl, derived from measurements (three are those of functionals that match molecular beams, one of them RPBE), the mean absolute error was 0.41 eV (46% of the mean size) in rev-vdW-DF2, 0.50 (55%) in r²SCAN+rVV10, 0.35 (39%) in optB88-vdW and 0.16 (18%) in RPBE. On average rev-vdW-DF2 put the 7 from the gas 0.56 eV (77%) too low, the 5 splittings on the surface 0.29 eV (31%) too low and the 3 recombinations 0.28 eV (22%) too high. In rev-vdW-DF2, 29 differences between them of over 0.2 eV (0.87 on average) were 58% off, and 86% had the right sign. So rev-vdW-DF2 missed our pass mark (0.2 eV and 25%, with differences under 50% off and 85% right in sign). RPBE met it. Trends between faces are barely tested. No measured case had a halogen, a precursor or a large ligand, or was on Mo or a silicide.", "In all 26 whole reactions that were checked against tabulated enthalpies (of metal halides, carbonyls and RuO₄), all four methods put the way from the gaseous precursor to the film too far uphill, by a mean 1.6 to 1.9 eV a molecule (47% to 57% of the mean size). Their spread doesn't show this error, and how it's shared among the steps is unknown.", "A random 162 steps were searched again on PET-MAD alone, about three times as hard and from another seed. In rev-vdW-DF2 its top was over 0.1 eV lower (about 14% of a typical barrier) in 24, and that much higher in 11. Only 10 of the lower ones were converged saddles that lead to the products, and those were at most 0.5 eV lower.", "As a test of the program alone, VASP made r²SCAN+rVV10 single points on the same structures for 1099 steps of smaller fragments without spin. Its barriers differed from our DFT code's by a mean 0.004 eV (0.6% of their mean size), and by at most 0.03."], "outcome": "The top is a saddle that was converged on DFT's forces, with a negative curvature along its mode. DFT relaxations from its two sides gave the structures before and after it. Those could stop at 0.05 eV/Å, so either may be a shelf and no true minimum.", "top_above_the_reactants_eV": {"rev-vdW-DF2": 0.66, "r²SCAN+rVV10": 0.59, "optB88-vdW": 0.63, "RPBE": 1.09, "range": "0.50 eV, 67% of their mean size (0.07 eV without RPBE)"}, "reaction_energy_eV": {"rev-vdW-DF2": 0.25, "r²SCAN+rVV10": 0.22, "optB88-vdW": 0.22, "RPBE": 0.58, "range": "0.36 eV, 113% of their mean size (0.03 eV without RPBE)", "signs": "agree"}, "rates": {"about": "By transition-state theory, at kT/h over the highest in free energy of the top and the two sides, with no tunnelling, diffusion or count of equivalent paths. Where two fragments meet, a constant is per site, and is to be multiplied by both coverages. The adsorbate's atoms vibrate harmonically on a rigid slab, with imaginary modes and those under 50 cm⁻¹ raised to that, which understates the entropy of what is loosely bound.", "°C": [200, 300, 400], "forward": {"rev-vdW-DF2_zero_point_change_to_the_top_eV": -0.01, "rev-vdW-DF2_prefactor_over_the_top_at_300_°C_per_s": "5.0e+11", "log10_rate_constant_per_s": {"rev-vdW-DF2": [4.8, 6.0, 6.9], "r²SCAN+rVV10": [5.6, 6.7, 7.4], "optB88-vdW": [5.1, 6.3, 7.1], "RPBE": [0.3, 2.3, 3.7], "range": [5.3, 4.4, 3.7], "range_without_RPBE": [0.8, 0.7, 0.5]}}, "backward": {"rev-vdW-DF2_zero_point_change_to_the_top_eV": -0.02, "rev-vdW-DF2_prefactor_over_the_top_at_300_°C_per_s": "1.1e+12", "log10_rate_constant_per_s": {"rev-vdW-DF2": [8.0, 8.7, 9.2], "r²SCAN+rVV10": [8.4, 9.0, 9.5], "optB88-vdW": [7.9, 8.6, 9.2], "RPBE": [6.9, 7.8, 8.4], "range": [1.5, 1.2, 1.1], "range_without_RPBE": [0.5, 0.4, 0.3]}}}, "in_rev-vdW-DF2": {"apart": {"Hf(HN(CH3)2)(N(CH3)2)N*": "Hf to 4 Hf and 1 N; N to 1 Hf (×2)", "Hf(N(CH3)2)N*": "Hf to 4 Hf and 1 N; N to 1 Hf (×2)", "HN(CH3)2*": "N to 1 Hf"}, "along_the_path": {"before": {"eV_against_the_top_on_the_structures_mesh": -0.61, "parting_Hf1–N6_Å": 2.37, "bonded": "Hf to 4 Hf and 1 N; N to 1 Hf (×2)"}, "top": {"eV_against_the_top_on_the_structures_mesh": 0.0, "parting_Hf1–N6_Å": 2.61, "bonded": "Hf to 4 Hf and 1 N; N to 1 Hf (×2)"}, "after": {"eV_against_the_top_on_the_structures_mesh": -0.22, "parting_Hf1–N6_Å": 3.2, "bonded": "Hf to 4 Hf and 1 N; N to 1 Hf (×3)"}}, "at_the_top": {"bonds_to_the_slab_Å": {"Hf1–N(s)": [2.13], "Hf1–Hf(s)": [3.02, 3.14, 3.29, 3.3], "N16–Hf(s)": [2.36], "N21–Hf(s)": [2.02]}, "own_bonds_Å": {"Hf1–N6": 2.61, "C2–N6": 1.48, "N6–C8": 1.48, "Hf1–N16": 2.19, "C12–N16": 1.47, "N16–C17": 1.47, "Hf1–N21": 1.89}, "bader_charge_e": -0.65, "bader_charges_e": {"Hf1": 1.62, "C2": 0.29, "N6": -1.03, "C8": 0.28, "C12": 0.3, "N16": -1.21, "C17": 0.29, "N21": -1.42}, "work_function_eV": {"clean": 2.87, "with_it": 2.74}, "d_band_centre_of_the_bonded_atoms_when_clean_eV": 1.44, "moment_of_the_cell_μB": 0.59, "largest_move_of_a_slab_atom_Å": 0.33, "wavenumbers_cm-1": "126i 68 78 88 98 105 137 151 163 170 193 197 239 243 255 265 270 284 290 386 412 490 567 723 847 906 984 1008 1026 1033 1070 1099 1099 1115 1186 1208 1258 1323 1367 1369 1391 1395 1411 1425 1426 1432 1436 1442 1446 1449 2796 2801 2883 2893 2895 2903 2933 2958 2973 2986 3012 3028 3038", "structure_Å": "Hf1 0.00 0.00 2.16; C2 -2.37 2.70 3.12; H3 -2.69 2.92 4.15; H4 -3.17 3.03 2.43; H5 -1.44 3.24 2.89; N6 -2.16 1.24 2.92; H7 -1.53 0.97 3.71; C8 -3.41 0.49 3.16; H9 -4.18 0.88 2.47; H10 -3.78 0.63 4.19; H11 -3.22 -0.58 2.96; C12 2.06 -2.29 2.89; H13 3.04 -2.76 2.64; H14 1.24 -2.91 2.52; H15 2.00 -2.26 4.00; N16 1.98 -0.94 2.32; C17 3.06 -0.13 2.90; H18 3.01 -0.13 4.01; H19 3.00 0.91 2.55; H20 4.05 -0.55 2.63; N21 -1.00 -1.60 2.16; Hf(s) -2.11 1.15 -0.10; Hf(s) -1.12 -1.99 0.19; Hf(s) 2.04 -0.94 -0.04; Hf(s) 0.99 2.21 -0.07; N(s) -0.04 0.09 0.03"}}, "run_times": ["a search for a fragment's poses with the learned potential PET-MAD (101 atoms): 604 s on 16 vCPUs (AMD EPYC).", "a search for a step's saddles with the learned potential PET-MAD (101 atoms): 842 s on 16 vCPUs (AMD EPYC).", "rev-vdW-DF2 search for a saddle and its ends in our DFT code, with the learned potential PET-MAD choosing the steps (101 atoms): 1,329 s on 16 vCPUs (AMD EPYC).", "rev-vdW-DF2 relaxation of a slab in our DFT code (80 atoms): 41 s on 16 vCPUs (AMD EPYC).", "rev-vdW-DF2 single point on a slab in our DFT code, with a search for lower electronic states, 2 runs (80 atoms): 36 to 578 s each on 16 vCPUs (AMD EPYC).", "r²SCAN+rVV10 single point on a slab in our DFT code, with a search for lower electronic states (80 atoms): 328 s on 16 vCPUs (Intel Xeon).", "optB88-vdW single point on a slab in our DFT code, with a search for lower electronic states (80 atoms): 99 s on 16 vCPUs (Intel Xeon).", "RPBE single point on a slab in our DFT code, with a search for lower electronic states (80 atoms): 116 s on 16 vCPUs (Intel Xeon).", "searches for saddles and their ends with a learned potential, and not DFT (101 atoms): 12 s on one shared H100.", "rev-vdW-DF2 single point on a slab in our DFT code, with a search for lower electronic states (101 atoms): 911 s on 32 vCPUs (Intel Xeon).", "r²SCAN+rVV10 single point on a slab in our DFT code, with a search for lower electronic states (101 atoms): 1,115 s on 32 vCPUs (Intel Xeon).", "optB88-vdW single point on a slab in our DFT code, with a search for lower electronic states (101 atoms): 735 s on 32 vCPUs (Intel Xeon).", "RPBE single point on a slab in our DFT code, with a search for lower electronic states (101 atoms): 444 s on 32 vCPUs (AMD EPYC).", "rev-vdW-DF2 force constants of an adsorbate by finite differences in our DFT code, 4 runs (101 atoms): 1,218 to 8,108 s each on 16 vCPUs (AMD EPYC, Intel Xeon)."]}